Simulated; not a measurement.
{"formula": "YbNiC2", "space_group": "Amm2", "property": "optical response and colour of a metal", "method": {"name": "r²SCAN", "program": "dft", "known_error": "In our tests on 21 metals, its reflectance near 633 nm missed the measured one by 4 percentage points in the median, but by 19 to 28 in copper, TiN and AuAl₂, and in an earlier test by 38 in VN."}, "notes": ["The spectrum is that of independent particles, without local fields or spin–orbit coupling. The free electrons' damping isn't calculated, but taken as 0.1 eV. The transitions between bands are smeared by 0.1 eV, and their lifetimes, which would smooth peaks and dips, are left out.", "A reflectance is a flat surface's at normal incidence, and the colour is that of its mirror reflection in daylight. They and ε are means over polarisations. The film is free-standing and has that mean ε, and the sunlight is AM1.5G. The sphere is far smaller than the wavelength, and a value for a range is a mean over photon energy.", "These are the figures of the magnetic order that is given, and can change much with that order. The plasma energy and colour can be far off if the moments are false. Correlation, which makes the electrons of a narrow f band heavier, is left out, so the real plasma energies are probably lower. r²SCAN misplaces the f levels of Yb, so the transitions from or to them are unreliable.", "The lowest plasmon is taken as the first energy at which ε₁ rises through zero with an ε₂ under 2, or under 5 if that zero is sharp. The strongest peak of energy loss can lie far higher. Over 8 eV ε₁ often grazes zero, so the plasmon can be many eV wide, and another zero could have counted. Its energy hasn't been tested against measurement.", "The remaining notes are on the crystal's structure and ground state.", "r²SCAN binds trivalent Yb too weakly, by about 0.6 eV for each Yb atom beyond its usual error, and divalent YbCl₂ by 0.4, in our tests against measurement. It also puts Yb's filled 4f levels too high, which narrows the gap of a compound of divalent Yb or closes it."], "caution": "The crystal's structure or ground state is in some doubt; see the notes after the results.", "values": {"unscreened_plasma_energy_of_free_electrons_eV": 2.42, "least_unscreened_plasma_energy_over_polarisations_eV": 1.04, "polarisation_of_plasmon_and_onset": "along a", "lowest_plasmon_eV": 17.06, "interband_onset_eV": null, "reflectance_percent": {"450 nm": 35, "550 nm": 36, "633 nm": 40, "650 nm": 41}, "permittivity_at_633_nm": {"ε1": 6.4, "ε2": 12}, "interband_ε2": {"0.5 eV": 7.6, "0.75 eV": 9.3, "1 eV": 8.3, "1.25 eV": 8.7, "1.5 eV": 9.7, "2 eV": 11, "3 eV": 11, "5 eV": 5.0}, "colour_CIELAB": {"L*": 67, "a*": 2, "b*": 2, "C*": 2}, "sunlight_absorbed_by_an_opaque_piece_percent": 60, "daylight_through_a_10_nm_film_percent": 38, "width_of_hyperbolic_range_eV": 0.49, "absorption_of_a_small_sphere_in_water_um2_per_um3": {"400 to 700 nm": 15, "700 to 1350 nm": 7.2}, "mean_interband_ε2_from_800_to_2500_nm": 8.8}, "structure": {"cell": {"a": 3.549, "b": 4.493, "c": 5.982}, "sites": [["Yb", "2a", 0, 0, 0], ["Ni", "2b", 0.5, 0, 0.3834], ["C", "4e", 0.5, 0.1499, 0.6942]], "relaxed_in": "r²SCAN", "starting_structure": "a calculated one from the Materials Project"}, "ground_state": {"method": "r²SCAN", "program": "dft", "energy_above_hull_meV_per_atom": 0, "magnetic_order": "ferromagnetic", "kind_of_order_is_decided_in_this_method": false}, "notes_on_the_results": {"notes": ["The free electrons' plasma energy is 2.42 eV (3.3 along a, 2.3 along b and 1.0 along c). The plasmon is given for light polarised along a, where the crystal conducts best. That polarisation's ε₁ first rises through zero at 1.36 eV, but with an ε₂ of 5.7 that is too damped to count as a plasmon. The lowest zero that is sharp, or has little loss, is the plasmon at 17.06 eV.", "Up to 8 eV, the mean ε₂ of the transitions between bands has a local peak of 13 at 1.8 eV. For light polarised along a, the ε₂ of the transitions between bands is already over 1 at 0.3 eV, the lowest energy that is looked at, so no onset is given. A clear window, in which it stays under 1 just above the plasmon, is looked for only where the plasmon lies under 5 eV.", "At 633 nm, depending on the polarisation, it reflects 36% along a, 43% along b and 42% along c, a contrast of 7 points.", "Between 0.5 and 5 eV, a small sphere of it in water absorbs with its most prominent peak at 1.32 eV, where its cross-section for each volume is 8.6 μm² per μm³ and ε is −0.74 + 6.1i for the polarisation that absorbs most. By 5 eV that cross-section has risen further, to 51. The sphere's plasmon needs ε₁ near −3.5 and a small ε₂.", "From 0.33 eV to 0.82 eV the crystal is hyperbolic: ε₁ is negative for one polarisation and positive for another, and in both larger in size than ε₂. The loss matters least at 0.48 eV, where ε is −46 + 19i along a, −6.3 + 11i along b and 17 + 7.3i along c. Its lower end is set by the positive ε₁, and just beyond it ε is 9.5 + 9.8i along c. Its upper end is set by the negative ε₁, and just beyond it ε is −11 + 11i along a.", "The remaining notes are on the crystal's structure and ground state.", "The magnetic order is undecided, since the lowest states are too close to rank with confidence. DFT often gives a metal weak moments that the real one lacks, so this one's may not be real.", "Spin–orbit coupling takes the ground state's density of states at the Fermi level from 1.19 to 1.49 per eV per atom. So large a change may come from a sharp peak, and is then unreliable.", "Spin–orbit coupling takes the ground state's largest spin moment from 0.33 to 0.22 μB."]}, "run_times": {"this_property": ["r²SCAN single point with independent-particle optics (4 atoms, 4,992 k-points, 27 empty bands, spin-polarised): 6.1 min on 16 vCPUs (AMD EPYC)."]}}